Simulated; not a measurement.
{"formula": "Ba3In2Sn7", "space_group": "R-3m", "property": "optical response and colour of a metal", "method": {"name": "r²SCAN", "program": "dft", "known_error": "In our tests on 21 metals, its reflectance near 633 nm missed the measured one by 4 percentage points in the median, but by 19 to 28 in copper, TiN and AuAl₂, and in an earlier test by 38 in VN."}, "notes": ["The spectrum is that of independent particles, without local fields or spin–orbit coupling. The free electrons' damping isn't calculated, but taken as 0.1 eV. The transitions between bands are smeared by 0.1 eV, and their lifetimes, which would smooth peaks and dips, are left out.", "A reflectance is a flat surface's at normal incidence, and the colour is that of its mirror reflection in daylight. They and ε are means over polarisations. The film is free-standing and has that mean ε, and the sunlight is AM1.5G. The sphere is far smaller than the wavelength, and a value for a range is a mean over photon energy.", "The lowest plasmon is taken as the first energy at which ε₁ rises through zero with an ε₂ under 2, or under 5 if that zero is sharp. The strongest peak of energy loss can lie far higher. Over 8 eV ε₁ often grazes zero, so the plasmon can be many eV wide, and another zero could have counted. Its energy hasn't been tested against measurement.", "The remaining notes are on the crystal's structure and ground state.", "r²SCAN puts grey tin, the reference for Sn, about 0.1 eV per atom too far below white tin, the metal (against the real difference in Mehl et al., arXiv:2010.07168). So a metal's formation energy can be about 0.1 eV too high for each Sn atom, as our fit to measured intermetallics also finds, with a wide scatter. That changes its energy above the hull only where elemental Sn is a competing phase."], "structure": {"cell": {"a": 6.609, "c": 30.481}, "sites": [["Ba", "3a", 0, 0, 0], ["Ba", "6c", 0, 0, 0.1407], ["In", "6c", 0, 0, 0.3409], ["Sn", "3b", 0, 0, 0.5], ["Sn", "18h", 0.156, 0.844, 0.251]], "relaxed_in": "r²SCAN", "starting_structure": "a calculated one from the Alexandria database"}, "values": {"unscreened_plasma_energy_of_free_electrons_eV": 3.29, "least_unscreened_plasma_energy_over_polarisations_eV": 3.22, "polarisation_of_plasmon_and_onset": "none, as they are those of the mean ε", "lowest_plasmon_eV": 11.15, "interband_onset_eV": null, "reflectance_percent": {"450 nm": 64, "550 nm": 66, "633 nm": 70, "650 nm": 71}, "permittivity_at_633_nm": {"ε1": -14, "ε2": 18}, "interband_ε2": {"0.5 eV": 135, "0.75 eV": 114, "1 eV": 66, "1.25 eV": 43, "1.5 eV": 29, "2 eV": 18, "3 eV": 11, "5 eV": 3.8}, "plasmonic_quality_−ε1/ε2_at_633_nm": 0.78, "colour_CIELAB": {"L*": 85, "a*": 1, "b*": 3, "C*": 3}, "sunlight_absorbed_by_an_opaque_piece_percent": 27, "daylight_through_a_10_nm_film_percent": 23, "width_of_hyperbolic_range_eV": 0.0, "absorption_of_a_small_sphere_in_water_um2_per_um3": {"400 to 700 nm": 16, "700 to 1350 nm": 2.9}, "mean_interband_ε2_from_800_to_2500_nm": 74}, "ground_state": {"method": "r²SCAN", "program": "dft", "energy_above_hull_meV_per_atom": 132, "magnetic_order": "none"}, "notes_on_the_results": {"notes": ["The free electrons' plasma energy is 3.29 eV (3.2 across c and 3.4 along c). With the transitions between bands, the lowest plasmon lies at 11.15 eV, where the mean ε₁ rises through zero and ε₂, with the free electrons' part, is 0.24.", "The mean ε₂ of the transitions between bands is already over 1 at 0.3 eV, the lowest energy that is looked at, so no onset is given. A clear window, in which it stays under 1 just above the plasmon, is looked for only where the plasmon lies under 5 eV.", "At 633 nm, depending on the polarisation, it reflects 68% across c and 74% along c, a contrast of 5 points by the unrounded values.", "The absorption of a small sphere of it in water has no strong, clear peak between 0.5 and 5 eV, but rises to 115 μm² per μm³ by 5 eV. The sphere's plasmon needs ε₁ near −3.5 and a small ε₂.", "From 0.38 eV to 0.64 eV, ε₁ is negative for one polarisation and positive for another. But to count as hyperbolic it has to be larger in size than ε₂ in both, and no such range is 0.05 eV wide. Within that stretch it comes nearest at 0.60 eV, where ε is −14 + 137i across c and 13 + 137i along c."]}, "run_times": {"this_property": ["r²SCAN single point with independent-particle optics (12 atoms, 196 k-points, 196 bands, k·p interpolation between the k-points): 1.9 min on 4 vCPUs (AMD EPYC)."]}}